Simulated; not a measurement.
{"formula": "Y4MgCu", "space_group": "F-43m", "property": "magnetic ground state among collinear orders", "method": {"name": "r²SCAN", "program": "dft", "known_error": "On metals with no moment on V to Ni or in an f shell in our tests, it told rightly whether a magnet has a net moment or is an antiferromagnet in 4 of 7, gave moments to 7 of 18 that have no magnetic order, and made weak magnets' moments several times too large. Its competing phases and elements may have used any of our builds. Put on one zero, their energies agreed within 0.13 meV per atom in nine of ten, but about one magnetic run in fifty ended in another state."}, "notes": ["The moments are spins alone, and a site's is that within a sphere whose radius is about 0.4 of its atom's shortest bond.", "A label such as Y1 counts that element's sites, in the structure's order."], "caution": "Some of these results are doubtful; see the notes after them.", "values": {"magnetic_order": "ferromagnetic", "kind_of_order_is_decided_in_this_method": true, "net_moment_μB_per_formula_unit": 0.41, "magnetisation_T": 0.029, "site_moments_μB": {"Y1": 0.04, "Y3": 0.05, "Mg": 0.04}, "spin_polarisation_at_fermi_level_percent": -14, "list_of_orders": [{"order": "parallel spins", "energy_meV_per_magnetic_atom": 0}, {"order": "no moments", "energy_meV_per_magnetic_atom": 6.4}]}, "structure": {"cell": {"a": 13.852}, "sites": [["Y", "16e", 0.099, 0.099, 0.099], ["Y", "24f", 0.3149, 0, 0], ["Y", "24g", 0.5623, 0.25, 0.25], ["Mg", "16e", 0.3289, 0.3289, 0.3289], ["Cu", "16e", 0.8932, 0.8932, 0.8932]], "relaxed_in": "r²SCAN", "starting_structure": "a calculated one from the Alexandria database"}, "ground_state": {"method": "r²SCAN", "program": "dft", "energy_above_hull_meV_per_atom": 7}, "notes_on_the_results": {"notes": ["By their coarse meshes of k-points, the list's energies can be several meV off.", "The polarisation is averaged over about 0.1 eV, and is negative since it favours the minority spin.", "DFT often gives a metal weak moments that the real one lacks, so this one's may not be real.", "This is the lowest state found from ten collinear starts. The list's distances and energies, per magnetic atom, are from rougher runs with fewer k-points, on the structure relaxed from parallel spins. With the full k-points, and relaxed only where that promised a gain, the best other state lies 5.9 meV per magnetic atom higher. Most of the moment lies outside the spheres of the atoms that count as magnetic, so these energies aren't couplings between those atoms' spins. The atoms that count as magnetic here are 5/8 of the Y."]}}